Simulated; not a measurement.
{"formula": "Ag2MgCr2O8", "space_group": "Amm2", "property": "effective masses", "method": {"name": "r²SCAN without spin–orbit coupling or phonons, as the bare bands' conductivity masses, averaged over each edge's carriers at 300 K", "program": "The DFT code and BoltzTraP2 26.3.1"}, "notes": ["A carrier's mass is the harmonic mean over directions.", "The distance to the next band is the least at one k-point, among the states within 0.1 eV of the edge.", "Coordinates of k are in the reciprocal axes of the conventional cell.", "The remaining notes are on the crystal's structure and ground state.", "The gap in r²SCAN is typically 20 to 30% too narrow, by our tests."], "caution": "Some of these results are doubtful; see the notes after them.", "values": {"electron_mass_mₑ": 2.9, "electron_masses_by_direction_mₑ": {"along a": 1.9, "along b": 2.2, "along c": 17}, "electron_density_of_states_mass_mₑ": 3.6, "effective_density_of_conduction_states_at_300_K_per_cm3": 1.7e+20, "conduction_bottom_at": "Γ", "distance_to_the_next_conduction_band_eV": 0.05, "hole_mass_mₑ": 4.1, "hole_masses_by_direction_mₑ": {"along a": 3.0, "along c": 3.8, "along b": 6.9}, "hole_density_of_states_mass_mₑ": 3.7, "effective_density_of_valence_states_at_300_K_per_cm3": 1.8e+20, "valence_top_at": "zone-boundary point k = (0, 0, 1)", "distance_to_the_next_valence_band_eV": 0.37}, "structure": {"cell": {"a": 6.392, "b": 6.246, "c": 8.988}, "sites": [["Ag", "4c", 0.2611, 0, 0], ["Mg", "2a", 0, 0, 0.3453], ["Cr", "2a", 0, 0, 0.6438], ["Cr", "2b", 0.5, 0, 0.362], ["O", "4c", 0.2042, 0, 0.7488], ["O", "4c", 0.2786, 0, 0.2579], ["O", "4d", 0, 0.2089, 0.5233], ["O", "4e", 0.5, 0.2099, 0.4674]], "relaxed_in": "r²SCAN", "starting_structure": "a calculated one from the Materials Project"}, "ground_state": {"method": "r²SCAN", "program": "dft", "energy_above_hull_meV_per_atom": 91, "magnetic_order": "none"}, "notes_on_the_results": {"notes": ["The gap of these bands, 1.38 eV, is well under HSE06's with spin–orbit coupling, 2.42, so their edges may be other states than the real ones, or have other shapes."], "on_the_method": {"known_error": "We have no test on bands as narrow as its holes', whose masses depend strongly on the functional, and whose real carriers often hop as small polarons."}}, "run_times": {"this_property": ["r²SCAN single point with band energies, 2 runs (13 atoms, 48 k-points, bands at 60 k-points): 17 to 18 s each on 4 vCPUs (AMD EPYC).", "r²SCAN single point with band energies, 3 runs (13 atoms, 48 k-points): from 23 s (bands at 283 k-points) to 27 s (bands at 320 k-points) on 16 vCPUs (AMD EPYC), summing to 74 s.", "BoltzTraP2, band interpolation and Boltzmann transport (13 atoms, 6 bands, 367 irreducible k-points): 5 s on 4 vCPUs (AMD EPYC).", "Together these used 22 vCPU-minutes."]}}